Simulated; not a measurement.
{"formula": "Sr2CaCu2", "space_group": "P4/mbm", "property": "orbital make-up of the electronic states", "method": {"name": "r²SCAN, with Löwdin's projections of the states", "program": "our DFT code", "known_error": "In our tests on 61 crystals, our DFT code and VASP agreed within 0.05 eV on a centre and 1 point on a share nine times in ten, but another choice of orbitals often changes a share by 10 to 60% of itself, and typically moves a centre by 0.1 eV, or by 0.3 for an early metal's d and 0.7 for a metal's p."}, "notes": ["Our DFT code projects the states on free atoms' orbitals, made orthogonal by Löwdin's method, and our own script averages over energy, so counts and shares are approximate.", "A shell's centre is the mean energy of the middle 80% of its filled states, over all its element's atoms, and its marks are the means around their 10% and 90% points. Its count includes its share of the bonds, so a formally empty shell has one too.", "Energies are from the Fermi level, and states are counted down to −12 eV. A shell may have gaps between its marks, so its centre is a mean and needn't be a level. Weight in a distant band can pull a mark far out, and the centre too.", "Densities of states are of both spins, and are converged to about 5%, except beside narrow peaks and in dips. Those at the Fermi level are averaged over about 0.1 eV, so beside a steep edge they take in its tail.", "The rest of the states lies in shells that aren't named, such as most elements' outer s, or in no orbital, as between the atoms. Most metals' empty p shells aren't projected on, so their neighbours' counts and shares take in part of that weight.", "The empty d shells of Sr and Ca are projected on for the shares, and not for the counts.", "The d shells of Sr and Ca are wide enough to take in part of the neighbours' states, so their weight at the Fermi level can be too high."], "values": {"filled_shells": {"Cu 3d": {"electrons_per_atom": 9.9, "centre_eV": -2.82, "lower_mark_eV": -3.2, "upper_mark_eV": -2.4}}, "states_at_the_fermi_level_per_eV_per_atom": 0.62, "mean_states_per_eV_per_atom_in_ranges_from_the_fermi_level": {"−1.5 to 0 eV": 0.47, "−0.3 to 0 eV": 0.58, "0 to 0.3 eV": 0.58, "0 to 1.5 eV": 1.03}, "shares_at_the_fermi_level_percent": {"Sr 4d": 39, "Ca 3d": 21, "Cu 3d": 3, "the rest": 37}, "states_at_the_fermi_level_per_eV_per_atom_of_its_element": {"Sr 4d": 0.61, "Ca 3d": 0.63, "Cu 3d": 0.052}}, "structure": {"cell": {"a": 8.122, "c": 4.557}, "sites": [["Sr", "4g", 0.1714, 0.6714, 0], ["Ca", "2b", 0, 0, 0.5], ["Cu", "4h", 0.3925, 0.8925, 0.5]], "relaxed_in": "r²SCAN", "starting_structure": "a calculated one from the Alexandria database"}, "ground_state": {"method": "r²SCAN", "program": "our DFT code", "energy_above_hull_meV_per_atom": 71, "magnetic_order": "none"}, "notes_on_the_results": {"notes": ["Within 1.5 eV of the Fermi level the density of states, per eV and atom and averaged over about 0.1 eV, is highest (1.84) at +1.10 eV. It stays above half of that from +0.48 to +1.33 eV. Within 1.5 eV of the Fermi level it is lowest (0.22) at −0.80 eV."]}, "run_times": {"this_property": ["Our DFT code, r²SCAN single point with density of states, 2 runs (10 atoms, 200 k-points, 960-point k-mesh for the density of states): 23 to 34 s each on 16 vCPUs (AMD EPYC).", "Of these, the runs added for the analysis of the shells (methods run: r²SCAN) used 9.1 vCPU-minutes.", "Of these, the runs added for the analysis of the Fermi level (methods run: r²SCAN) used 6.1 vCPU-minutes.", "A calculation may also rest on runs that weren't added for it."]}}